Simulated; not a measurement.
{"material": "Fm-3m PtSn₂(111) on P6₃/mmc Hf(0001)", "family": "joints between two conductors", "design": {"substrate": "Hf", "film": "PtSn2", "fit": 1}, "method": "One abrupt interface between two stoichiometric slabs in vacuum, at 0 K, with the film strained to the substrate. Indices are on the axes of each space group's standard setting. Each crystal was relaxed beforehand in r²SCAN+rVV10 in VASP. The learned potential PET-MAD ranked its faces and endings, and with D3 chose the arrangement, and but for magnetic metals and some other magnets set the film's thinning and inner displacements and each slab's far face, which DFT holds as they are. r²SCAN+rVV10 in our DFT code (PAW, 480 eV, dipole correction) relaxed up to 6 Å on each side of the interface, and the same atoms of each slab alone, for up to three pairs of endings. The values are those of the pair with the highest work of separation less the cost of its two cuts, which is the potential's less what the bare slabs gain in DFT.", "check_against_measurements": {"summary": "The works were compared with published values for 30 pairs. The 6 pairs of solid elements, whose values rest on estimated surface energies, were 0.27 J/m² off (root mean square), but the 24 of a metal on a carbide, nitride or boride, mostly measured as liquid drops and then raised by 28% (the median by which the solid metals' calculated surface energies exceed their liquids' measured surface tensions), were 1.3 J/m² too high on average, and their differences hardly beat predicting none (1.15 against 1.26 J/m²). The work functions of 41 faces, nearly all of elements, were 0.31 eV off, and 0.11 eV too low on average. Works between other compounds, and the distance, are unchecked. About a fifth of the library was added after this comparison: most of its magnets, ordered alloys and semimetals, every crystal of over 24 atoms, and those with Pr, Nd or a noble gas.", "properties": {"work of separation": {"bar": "missed, with an error in a change of 1.18 J/m², against a bar of 0.45 and 1.44 for predicting no change", "least_change_taken_as_resolved": "1.45 J/m²"}, "contact potential": {"bar": "missed, with an error in a change of 0.41 eV, against a bar of 0.30 and 0.82 for predicting no change", "least_change_taken_as_resolved": "0.45 eV"}}}, "warnings": ["Nothing tests how far the two crystals would react in time, or whether this interface could be grown. Other faces, endings or oxygen contents can give very different values."], "caution": "Some of these results are doubtful; see the notes after them.", "substrate": {"formula": "Hf", "space_group": "P6_3/mmc", "lattice_lengths_A": [3.183, 3.183, 5.022], "face": "(0001)", "cells_in_the_ending": 1, "outer_planes_before_relaxing": "Hf, Hf at 2.5 Å", "bare_work_function_eV": 4.62}, "film": {"formula": "PtSn2", "space_group": "Fm-3m", "lattice_lengths_A": [6.455, 6.455, 6.455], "face": "(111)", "cells_in_the_ending": 1, "outer_planes_before_relaxing": "Sn, Pt at 0.9 Å, Sn at 1.9 Å", "on_the_relaxed_bare_face": "each element's outermost atom lies at a depth of 0.0 Å for Sn and 1.0 Å for Pt", "note": "The lattice lengths are the unstrained crystal's, and the bare levels the strained film's.", "bare_work_function_eV": 4.29}, "fit": "4 cells of PtSn₂(111) on 9 of Hf(0001), with [01-1] along [11-20], in 79.0 Å² and 93 atoms; the film is strained by +4.6% and +4.6% in the plane and −4.9% along its normal", "values": {"work_of_separation_J_per_m2": 2.8, "shortest_distance_across_A": 2.7, "contact_potential_eV": -0.33}, "standard_errors": {}, "definitions": {"work_of_separation_J_per_m2": "The energy to part the interface into two relaxed slabs, with the film still strained.", "shortest_distance_across_A": "The shortest distance between an atom of the substrate and one of the film.", "contact_potential_eV": "The film's work function less the substrate's, on the bare faces that join."}, "search": ["the learned potential PET-MAD, with D3's dispersion, relaxed 32 placings, and has a work of separation of 2.83 J/m² for this one", "Hf ends, before relaxing and in one cell of its face, in Hf, Hf at 2.5 Å", "PtSn₂ ends, before relaxing and in one cell of its face, in Sn, Pt at 0.9 Å, Sn at 1.9 Å"], "other_endings": [], "bonding": "shortest distance across 2.70 Å (Pt–Hf, the film's atom first); contacts within 1.17 times their covalent radii and 0.7 Å of both atoms' shortest: Pt–Hf 11.4 per nm² at 2.70–3.19 Å, Sn–Hf 21.5 per nm² at 2.92–3.46 Å", "structure": {"cell_A": [[9.548, 0.0, 0.0], [-4.774, 8.269, 0.0], [0.0, 0.0, 38.4]], "symbols": "Hf Hf Hf Hf Hf Hf Hf Hf Hf Hf Hf Hf Hf Hf Hf Hf Hf Hf Hf Hf Hf Hf Hf Hf Hf Hf Hf Hf Hf Hf Hf Hf Hf Hf Hf Hf Hf Hf Hf Hf Hf Hf Hf Hf Hf Sn Pt Sn Sn Pt Sn Sn Pt Sn Sn Pt Sn Sn Pt Sn Sn Pt Sn Sn Pt Sn Sn Pt Sn Sn Pt Sn Sn Pt Sn Sn Pt Sn Sn Pt Sn Sn Pt Sn Sn Pt Sn Sn Pt Sn Sn Pt Sn", "substrate_atoms": 45, "positions_from_the_learned_potential_A": [[1.59, 0.92, 6.97], [-0.0, 1.84, 9.39], [1.59, 0.92, 11.96], [-0.03, 1.82, 14.48], [1.57, 0.91, 16.94], [-0.0, 3.67, 6.97], [-1.59, 4.59, 9.39], [-0.0, 3.68, 11.96], [-1.55, 4.62, 14.5], [0.03, 3.63, 16.96], [-1.59, 6.43, 6.97], [-3.18, 7.35, 9.39], [-1.59, 6.43, 11.96], [-3.14, 7.32, 14.53], [-1.59, 6.41, 17.21], [4.77, 0.92, 6.97], [3.18, 1.84, 9.39], [4.77, 0.92, 11.96], [3.17, 1.89, 14.53], [4.8, 0.9, 16.86], [3.18, 3.67, 6.97], [1.59, 4.59, 9.39], [3.18, 3.68, 11.96], [1.64, 4.55, 14.54], [3.19, 3.68, 17.48], [1.59, 6.43, 6.97], [-0.0, 7.35, 9.39], [1.59, 6.43, 11.96], [-0.03, 7.31, 14.5], [1.64, 6.43, 16.89], [7.95, 0.92, 6.97], [6.36, 1.84, 9.39], [7.96, 0.92, 11.96], [6.36, 1.81, 14.39], [7.8, 0.99, 16.91], [6.36, 3.67, 6.97], [4.77, 4.59, 9.39], [6.37, 3.68, 11.96], [4.71, 4.59, 14.52], [6.39, 3.61, 16.79], [4.77, 6.43, 6.97], [3.18, 7.35, 9.39], [4.77, 6.43, 11.96], [3.18, 7.38, 14.46], [4.73, 6.5, 16.92], [3.58, 3.47, 31.43], [1.19, 2.09, 30.4], [3.57, 0.72, 29.73], [1.17, 2.1, 27.74], [3.56, 0.72, 26.95], [3.56, 3.48, 26.13], [3.56, 0.72, 24.22], [3.54, 3.48, 23.38], [1.12, 2.14, 22.43], [3.52, 3.43, 20.68], [1.28, 2.45, 19.42], [3.34, 0.48, 19.36], [-3.58, 7.6, 31.43], [3.57, 6.23, 30.4], [5.96, 4.85, 29.73], [3.56, 6.24, 27.74], [5.95, 4.86, 26.95], [-3.6, 7.62, 26.13], [5.95, 4.86, 24.22], [-3.62, 7.65, 23.54], [3.43, 6.2, 22.47], [-3.51, 7.31, 21.03], [3.32, 6.03, 19.52], [5.79, 4.97, 19.2], [-1.2, 3.47, 31.43], [5.96, 2.09, 30.4], [8.35, 0.72, 29.73], [5.95, 2.1, 27.74], [8.33, 0.72, 26.95], [-1.21, 3.48, 26.13], [8.33, 0.72, 24.22], [-1.26, 3.43, 23.37], [5.91, 2.14, 22.52], [-1.42, 3.14, 20.47], [5.61, 2.24, 19.19], [9.2, 0.29, 19.25], [1.19, 7.6, 31.43], [-1.2, 6.23, 30.4], [1.19, 4.85, 29.73], [-1.21, 6.24, 27.74], [1.17, 4.86, 26.95], [1.17, 7.62, 26.13], [1.17, 4.86, 24.22], [1.21, 7.72, 23.32], [-1.05, 6.18, 22.73], [1.52, 8.07, 20.38], [-1.46, 5.96, 20.12], [0.86, 5.1, 19.37]], "relaxed_positions_A": [[1.59, 0.92, 6.97], [-0.0, 1.84, 9.39], [1.59, 0.92, 11.96], [-0.05, 1.8, 14.47], [1.51, 0.9, 16.91], [-0.0, 3.67, 6.97], [-1.59, 4.59, 9.39], [0.0, 3.68, 11.96], [-1.59, 4.66, 14.44], [-0.02, 3.67, 16.83], [-1.59, 6.43, 6.97], [-3.18, 7.35, 9.39], [-1.59, 6.43, 11.96], [-3.13, 7.33, 14.49], [-1.6, 6.41, 17.03], [4.77, 0.92, 6.97], [3.18, 1.84, 9.39], [4.77, 0.92, 11.96], [3.13, 1.91, 14.55], [4.81, 0.9, 16.8], [3.18, 3.67, 6.97], [1.59, 4.59, 9.39], [3.18, 3.68, 11.96], [1.68, 4.58, 14.55], [3.21, 3.66, 17.32], [1.59, 6.43, 6.97], [-0.0, 7.35, 9.39], [1.59, 6.43, 11.96], [-0.04, 7.29, 14.48], [1.6, 6.43, 16.93], [7.95, 0.92, 6.97], [6.36, 1.84, 9.39], [7.96, 0.92, 11.96], [6.39, 1.82, 14.4], [7.86, 0.93, 16.92], [6.36, 3.67, 6.97], [4.77, 4.59, 9.39], [6.37, 3.68, 11.96], [4.7, 4.55, 14.53], [6.44, 3.62, 16.79], [4.77, 6.43, 6.97], [3.18, 7.35, 9.39], [4.77, 6.43, 11.96], [3.14, 7.39, 14.47], [4.73, 6.46, 16.85], [3.76, 3.69, 31.47], [1.37, 2.32, 30.45], [3.76, 0.94, 29.77], [1.36, 2.32, 27.78], [3.74, 0.95, 26.99], [3.74, 3.7, 26.17], [3.74, 0.95, 24.26], [3.71, 3.63, 23.46], [1.15, 2.28, 22.4], [3.43, 3.49, 20.7], [1.34, 2.63, 19.12], [3.3, 0.58, 19.29], [-3.4, 7.83, 31.47], [3.76, 6.45, 30.45], [6.14, 5.08, 29.77], [3.74, 6.46, 27.78], [6.13, 5.08, 26.99], [-3.42, 7.84, 26.17], [6.13, 5.08, 24.26], [-3.45, 7.86, 23.55], [3.61, 6.36, 22.39], [-3.02, 7.29, 21.04], [3.01, 5.85, 19.28], [5.68, 5.01, 19.24], [-1.01, 3.69, 31.47], [6.14, 2.32, 30.45], [8.53, 0.94, 29.77], [6.13, 2.32, 27.78], [8.52, 0.95, 26.99], [-1.03, 3.7, 26.17], [8.52, 0.95, 24.26], [-1.02, 3.71, 23.52], [6.22, 2.59, 22.35], [-1.44, 2.72, 19.34], [5.45, 2.21, 19.08], [9.23, -0.05, 19.36], [1.37, 7.83, 31.47], [-1.02, 6.45, 30.45], [1.37, 5.08, 29.77], [-1.03, 6.46, 27.78], [1.36, 5.08, 26.99], [1.36, 7.84, 26.17], [1.36, 5.08, 24.26], [1.39, 7.93, 23.39], [-0.82, 6.43, 22.79], [1.47, 8.11, 20.52], [-1.8, 4.79, 20.93], [0.28, 5.41, 19.39]], "largest_force_eV_per_A": 0.06}, "notes_on_the_results": {"warnings": ["The joined cell has rearranged, moving an atom of Pt in PtSn₂ by 2.1 Å, and another search could end elsewhere."]}, "run_times": ["structure search with the learned potential PET-MAD and D3 (93 atoms): 145 s on 16 vCPUs (AMD EPYC).", "r²SCAN+rVV10 relaxation of a slab in our DFT code, 3 runs (45 to 93 atoms): 65 to 606 s each on 16 vCPUs (AMD EPYC).", "r²SCAN+rVV10 single point of a slab in our DFT code, 3 runs (45 to 93 atoms): 83 to 311 s each on 16 vCPUs (AMD EPYC, Intel Xeon)."]}